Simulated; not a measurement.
{"formula": "Ta6MnAl6", "space_group": "R-3m", "property": "magnetic ground state among collinear orders", "method": {"name": "r²SCAN", "program": "dft", "known_error": "On metals of V to Ni other than oxides and halides in our tests, it told rightly whether a magnet has a net moment or is an antiferromagnet in 82 of 96, made strong magnets' net moments 14% too large on average, and gave moments to 13 of 22 that have no magnetic order. Its competing phases and elements may have used any of our builds. Put on one zero, their energies agreed within 0.13 meV per atom in nine of ten, but about one magnetic run in fifty ended in another state."}, "notes": ["The moments are spins alone, and a site's is that within a sphere whose radius is about 0.4 of its atom's shortest bond.", "A label such as Ta1 counts that element's sites, in the structure's order.", "The values with spin–orbit coupling rest on a further run, with no atom moved and the spins started along c. All the others leave it out.", "Plain r²SCAN's moments in the antiferromagnetic metals that we tested were about right where the measured ones are large, but 1 to 2 μB too high where those are about 2 μB or less. Plain r²SCAN also gives moments, small or large, to many metals that have no magnetic order."], "caution": "Some of these results are doubtful; see the notes after them.", "values": {"magnetic_order": "antiferromagnetic", "kind_of_order_is_decided_in_this_method": true, "net_moment_μB_per_formula_unit": 0.0, "site_moments_μB": {"Ta1": [0.04, -0.04], "Mn": [3.0, -3.0]}, "with_spin_orbit": {"sizes_of_spin_moments_μB": {"Mn": 3.0}}, "without_it_on_the_same_k_points": {"sizes_of_spin_moments_μB": {"Mn": 3.01}}, "list_of_orders": [{"order": "the ground state's order (spins opposed in 2/3 of the Mn–Mn pairs at 5.12 Å and 1/3 at 9.59 Å)", "energy_meV_per_magnetic_atom": -82}, {"order": "spins opposed in 2/3 of the Mn–Mn pairs at 5.12 Å and 2/3 at 9.59 Å", "energy_meV_per_magnetic_atom": -76}, {"order": "spins opposed in none of the Mn–Mn pairs at 5.12 Å and all at 9.59 Å", "energy_meV_per_magnetic_atom": -20}, {"order": "parallel spins", "energy_meV_per_magnetic_atom": 0}]}, "structure": {"cell": {"a": 5.113, "c": 27.407}, "sites": [["Ta", "6c", 0, 0, 0.1674], ["Ta", "6c", 0, 0, 0.3517], ["Ta", "6c", 0, 0, 0.4546], ["Mn", "3a", 0, 0, 0], ["Al", "18h", 0.1659, 0.8341, 0.7423]], "relaxed_in": "r²SCAN", "starting_structure": "a calculated one, made by putting other elements into a structure from the Materials Project or the Crystallography Open Database and relaxing it with the learned potential PET-OMat"}, "ground_state": {"method": "r²SCAN", "program": "dft", "energy_above_hull_meV_per_atom": 8}, "notes_on_the_results": {"notes": ["By their coarse meshes of k-points, the list's energies can be several meV off.", "Spins are opposed in 2/3 of the Mn–Mn pairs at 5.11 Å. The spins form alternating (101) layers, 4.4 Å apart.", "This is the lowest state found from four collinear starts. The list's distances and energies, per Mn, are from rougher runs with fewer k-points, on the structure relaxed from parallel spins. With the two compared states relaxed and with the full k-points, this state lies 89 meV per Mn below parallel spins.", "By our own fit to the orders' energies, the Mn–Mn pairs at 5.12 Å favour opposed spins, yet this order has 1/3 of them parallel. So a non-collinear order, which this search leaves out, is likely to be lower.", "In its magnetic order, a distortion shifts atoms by up to 0.01 Å, which is averaged out in the structure that is given."]}}